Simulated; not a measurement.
{"formula": "Hf6RuAl2", "space_group": "P-62m", "property": "Bader charges", "method": {"name": "r²SCAN, with Bader's analysis of the density", "program": "our DFT code", "known_error": "In our tests on over 100 crystals, our DFT code's and VASP's mean charges of an element differed by 0.01 e in the median, and by about 0.3 e at most, in perchlorates, where our DFT code's match a calculation with all the electrons."}, "notes": ["Sites are numbered by element in the order of the structure's list, and are given only where an element's atoms differ by 0.05 e or more.", "A Bader charge is not an oxidation state: in a salt it's usually smaller, and in an alloy it also counts how the atoms share the space.", "Our own script averages the atoms' charges, and gives any maximum of the density on a bond between two like atoms of a non-metal or metalloid to those atoms.", "Electrons between the atoms, as in an electride, count as an atom's unless the density has a maximum there.", "The values leave out spin–orbit coupling."], "values": {"mean_charges_e": {"Hf": 0.84, "Ru": -2.37, "Al": -1.33}, "charges_of_unlike_sites_e": {"Hf1": 0.77, "Hf2": 0.91}, "mean_basin_volumes_Å3": {"Hf": 18.1, "Ru": 24.6, "Al": 22.9}}, "structure": {"cell": {"a": 7.941, "c": 3.274}, "sites": [["Hf", "3f", 0.396, 0, 0], ["Hf", "3g", 0.7377, 0, 0.5], ["Ru", "1a", 0, 0, 0], ["Al", "2d", "1/3", "2/3", 0.5]], "relaxed_in": "r²SCAN", "starting_structure": "a calculated one from the Alexandria database"}, "ground_state": {"method": "r²SCAN", "program": "our DFT code", "energy_above_hull_meV_per_atom": 43, "magnetic_order": "none"}, "run_times": {"this_property": ["Our DFT code, r²SCAN single point with Bader charges (9 atoms, 735 k-points): 47 s on 4 vCPUs (AMD EPYC)."]}}